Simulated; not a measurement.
{"formula": "PtGeS", "space_group": "Pca2_1", "property": "Raman spectrum", "method": {"name": "harmonic modes at Γ, from force constants, Born charges and Raman tensors by perturbation theory in r²SCAN, with Placzek's formula for a powder's areas at 532 nm and 300 K, off resonance", "program": "The DFT code, with our own scripts for the modes, their symmetries and their areas", "known_error": "In our tests on 40 insulators, half of 110 measured Raman lines were met within 1.4%, and nine in ten within 7%; the line of largest area was the one that is measured strongest in 8 of 10 crystals (whose spectra we took from memory), and no efficiency was set against a measured one."}, "notes": ["Strongest means of largest area. Widths aren't calculated, and a narrow line may stand taller.", "Only a few kinds of bond are examined in naming a mode's motion, so it may also stretch others.", "Polar modes are given at their transverse frequencies, with only the Raman area that is scattered within about 15 cm⁻¹ of those. Their longitudinal and oblique waves scatter at other frequencies, and are left out of the lines, the total and the shares.", "Stability away from Γ wasn't calculated.", "The values leave out spin–orbit coupling."], "caution": "Some of these results are doubtful; see the notes after them.", "values": {"lines_allowed_by_symmetry": 33, "strongest_line_cm-1": 231, "strongest_line_percent_of_area": 9, "strongest_line_efficiency_1e-9_per_cm_per_sr": 800, "total_efficiency_1e-9_per_cm_per_sr": 8500, "lines": [{"frequency_cm-1": 110, "symmetry": "A1", "area_percent_of_strongest": 90, "kinetic_energy_and_motion": "Pt 75%, Ge 20%"}, {"frequency_cm-1": 110, "symmetry": "A2", "area_percent_of_strongest": 2, "kinetic_energy_and_motion": "Pt 74%, Ge 21%"}, {"frequency_cm-1": 111, "symmetry": "B2", "area_percent_of_strongest": 23, "kinetic_energy_and_motion": "Pt 75%, Ge 21%"}, {"frequency_cm-1": 113, "symmetry": "B1", "area_percent_of_strongest": 25, "kinetic_energy_and_motion": "Pt 76%, Ge 19%"}, {"frequency_cm-1": 117, "symmetry": "A2", "area_percent_of_strongest": 40, "kinetic_energy_and_motion": "Pt 81%, Ge 17%"}, {"frequency_cm-1": 119, "symmetry": "A2", "area_percent_of_strongest": 4, "kinetic_energy_and_motion": "Pt 82%, Ge 15%"}, {"frequency_cm-1": 148, "symmetry": "B2", "area_percent_of_strongest": 11, "kinetic_energy_and_motion": "Pt 97%"}, {"frequency_cm-1": 149, "symmetry": "B1", "area_percent_of_strongest": "<1", "kinetic_energy_and_motion": "Pt 98%"}, {"frequency_cm-1": 150, "symmetry": "A1", "area_percent_of_strongest": 91, "kinetic_energy_and_motion": "Pt 94%"}, {"frequency_cm-1": 190, "symmetry": "A2", "area_percent_of_strongest": "<1", "kinetic_energy_and_motion": "Ge 66%, Pt 26%"}, {"frequency_cm-1": 193, "symmetry": "A1", "area_percent_of_strongest": 74, "kinetic_energy_and_motion": "Ge 70%, Pt 24%"}, {"frequency_cm-1": 198, "symmetry": "B2", "area_percent_of_strongest": 8, "kinetic_energy_and_motion": "Ge 71%, Pt 22%"}, {"frequency_cm-1": 199, "symmetry": "B1", "area_percent_of_strongest": 8, "kinetic_energy_and_motion": "Ge 70%, Pt 23%"}, {"frequency_cm-1": 224, "symmetry": "A1", "area_percent_of_strongest": 94, "kinetic_energy_and_motion": "Ge 79%; stretches Pt–Ge"}, {"frequency_cm-1": 231, "symmetry": "A1", "area_percent_of_strongest": 100, "kinetic_energy_and_motion": "Ge 81%; stretches Pt–Ge"}, {"frequency_cm-1": 232, "symmetry": "B2", "area_percent_of_strongest": 3, "kinetic_energy_and_motion": "Ge 87%; stretches Pt–Ge"}, {"frequency_cm-1": 233, "symmetry": "B1", "area_percent_of_strongest": 26, "kinetic_energy_and_motion": "Ge 81%; stretches Pt–Ge"}, {"frequency_cm-1": 237, "symmetry": "A2", "area_percent_of_strongest": 5, "kinetic_energy_and_motion": "Ge 80%; stretches Pt–Ge"}, {"frequency_cm-1": 264, "symmetry": "B1", "area_percent_of_strongest": 22, "kinetic_energy_and_motion": "Ge 89%; stretches Pt–Ge"}, {"frequency_cm-1": 266, "symmetry": "A2", "area_percent_of_strongest": 2, "kinetic_energy_and_motion": "Ge 83%, Pt 16%; stretches Pt–Ge"}, {"frequency_cm-1": 270, "symmetry": "B2", "area_percent_of_strongest": 3, "kinetic_energy_and_motion": "Ge 74%, Pt 24%; stretches Pt–Ge"}, {"frequency_cm-1": 284, "symmetry": "A1", "area_percent_of_strongest": 24, "kinetic_energy_and_motion": "S 83%"}, {"frequency_cm-1": 292, "symmetry": "B1", "area_percent_of_strongest": 12, "kinetic_energy_and_motion": "S 84%"}, {"frequency_cm-1": 296, "symmetry": "B2", "area_percent_of_strongest": 32, "kinetic_energy_and_motion": "S 91%"}, {"frequency_cm-1": 296, "symmetry": "A1", "area_percent_of_strongest": 61, "kinetic_energy_and_motion": "S 86%"}, {"frequency_cm-1": 299, "symmetry": "A2", "area_percent_of_strongest": 41, "kinetic_energy_and_motion": "S 92%"}, {"frequency_cm-1": 316, "symmetry": "B2", "area_percent_of_strongest": 75, "kinetic_energy_and_motion": "S 93%"}, {"frequency_cm-1": 319, "symmetry": "A2", "area_percent_of_strongest": 74, "kinetic_energy_and_motion": "S 96%"}, {"frequency_cm-1": 320, "symmetry": "B1", "area_percent_of_strongest": 77, "kinetic_energy_and_motion": "S 94%"}, {"frequency_cm-1": 342, "symmetry": "A1", "area_percent_of_strongest": 11, "kinetic_energy_and_motion": "S 90%; stretches Ge–S"}, {"frequency_cm-1": 358, "symmetry": "B2", "area_percent_of_strongest": 16, "kinetic_energy_and_motion": "S 88%; stretches Ge–S"}, {"frequency_cm-1": 360, "symmetry": "A2", "area_percent_of_strongest": 5, "kinetic_energy_and_motion": "S 88%; stretches Ge–S"}, {"frequency_cm-1": 364, "symmetry": "B1", "area_percent_of_strongest": 2, "kinetic_energy_and_motion": "S 91%; stretches Ge–S"}], "optical_modes_by_where_symmetry_allows_them": {"Raman": "9A2", "Raman and infrared": "8A1 + 8B1 + 8B2"}, "mean_electronic_permittivity": 15.8}, "structure": {"cell": {"a": 5.896, "b": 5.936, "c": 5.868}, "sites": [["Pt", "4a", 0.003, 0.2498, 0], ["Ge", "4a", 0.1132, 0.1317, 0.3864], ["S", "4a", 0.1136, 0.637, 0.1109]], "relaxed_in": "r²SCAN", "starting_structure": "a calculated one from the Materials Project"}, "ground_state": {"method": "r²SCAN", "program": "dft", "energy_above_hull_meV_per_atom": 0, "magnetic_order": "none"}, "notes_on_the_results": {"notes": ["The line at 224 cm⁻¹ is 94% as strong as the strongest, so a small error could make them change places.", "A spectrum might not resolve the strongest and the lines at 232.1 and 232.6 cm⁻¹. As one line, they would have an efficiency of 1027 × 10⁻⁹ per cm and steradian, but only vibrations that symmetry makes equal count as one line here.", "In the vibration at 231 cm⁻¹, with the largest move of an atom taken as 0.1 Å, the first-order changes of length include −0.06 to +0.11 Å for Pt–Ge (2.46 Å long) and −0.02 to +0.03 Å for Pt–S (2.48 Å long).", "With a least direct gap of only 1.60 eV in r²SCAN, the Raman strengths are rough, and in our test a gap of 1.2 eV gave ZnO the wrong strongest line. They grow fast as a gap narrows, so any error in the gap shows in them, and a laser of 2.33 eV that is near the real gap, or above it, gives other strengths, by resonance.", "The remaining notes are on the crystal's structure and ground state.", "At its size, the gap in r²SCAN is typically 20 to 40% too narrow, by our tests, and can be under half the real one."]}, "run_times": {"this_property": ["r²SCAN DFPT Γ-point phonons, permittivity and Born charges with their ground state (12 atoms, 96 k-points, further k-points of its own for the field's response): 83 s on 16 vCPUs (AMD EPYC).", "r²SCAN DFPT Raman tensors and χ⁽²⁾ with their ground state (12 atoms, 4×4×4 k-mesh, 8×8×8 k-mesh for the density and further k-points of its own for the field's response): 7.6 min on 16 vCPUs (AMD EPYC).", "Together these used 2.4 vCPU-hours."]}}